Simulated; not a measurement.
{"formula": "Ba8Mn8O21", "space_group": "Pm", "property": "band gap", "method": {"name": "HSE06, without phonons or spin–orbit coupling", "program": "dft", "known_error": "In our tests on 44 magnetic insulators of 3d metals, HSE06 missed the measured gap, mostly an edge of absorption, by 0.7 eV on average, and was usually too wide."}, "notes": ["Excitations within a partly filled d shell can absorb light far below this gap.", "Coordinates of k are in the reciprocal axes of the conventional cell.", "The remaining notes are on the crystal's structure and ground state.", "r²SCAN+U can choose the wrong magnetic order, or give one to a crystal that really has none."], "values": {"band_gap_eV": 2.52, "gap_type": "direct", "valence_top_at": "zone-boundary point k = (0, 0, 0.5)", "conduction_bottom_at": "zone-boundary point k = (0, 0, 0.5)", "least_direct_gap_eV": 2.52, "sizes_of_the_largest_moments_within_atomic_spheres_μB": {"Mn": 3.19, "O": 0.11}}, "structure": {"cell": {"a": 5.688, "b": 9.361, "c": 9.896, "beta": 90.36}, "sites": [["Ba", "1a", 0, 0, 0], ["Ba", "1a", 0.4824, 0, 0.5004], ["Ba", "1b", 0.4953, 0.5, 0.8334], ["Ba", "1b", 0.9816, 0.5, 0.3304], ["Ba", "2c", 0.4821, 0.2624, 0.1687], ["Ba", "2c", 0.9828, 0.2202, 0.66], ["Mn", "2c", 0.0024, 0.1393, 0.3353], ["Mn", "2c", 0.4884, 0.1383, 0.833], ["Mn", "2c", 0.5044, 0.3591, 0.503], ["Mn", "2c", 0.987, 0.355, 0.9983], ["O", "1a", 0.2203, 0, 0.2588], ["O", "1a", 0.2698, 0, 0.7623], ["O", "1a", 0.4945, 0, 0.9781], ["O", "1a", 0.7032, 0, 0.7597], ["O", "1a", 0.9843, 0, 0.4801], ["O", "1b", 0.2043, 0.5, 0.054], ["O", "1b", 0.4827, 0.5, 0.3624], ["O", "1b", 0.7223, 0.5, 0.5842], ["O", "1b", 0.7691, 0.5, 0.0513], ["O", "2c", 0.2386, 0.2516, 0.9093], ["O", "2c", 0.2397, 0.2669, 0.4316], ["O", "2c", 0.4824, 0.2507, 0.672], ["O", "2c", 0.7378, 0.2512, 0.9085], ["O", "2c", 0.7373, 0.2344, 0.4048], ["O", "2c", 0.9803, 0.2407, 0.1699]], "relaxed_in": "r²SCAN+U (U = 1.7 eV on Mn)", "starting_structure": "a calculated one from the Materials Project"}, "ground_state": {"method": "r²SCAN+U", "program": "dft", "energy_above_hull_meV_per_atom": 0, "band_gap_eV": 1.52, "magnetic_order": "antiferromagnetic"}, "notes_on_the_results": {"notes": ["The valence bands are as high at the zone-boundary point k = (0, 0.5, 0.5), to within 0.01 eV.", "The conduction bands are as low at Γ, to within 0.01 eV."]}, "run_times": {"this_property": ["HSE06 single point with band energies (37 atoms, 16 k-points, bands at 4 k-points, spin-polarised): 78 s on 32 vCPUs (AMD EPYC)."]}}